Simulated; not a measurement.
{"material": "amorphous GaScO₃ on GaN", "family": "amorphous insulators on GaN and silicon carbide", "design": {"channel": "GaN", "host": "Ga", "guest": "Sc", "share": 0.5, "nitrogen": 0}, "what": "one periodic stack of amorphous GaScO₃ and GaN(0001), with two interfaces", "formula": "Ga144Sc24H18N120O81", "method": "Quenched from the melt with the learned potential PET-MAD, and partly relaxed in r²SCAN with the channel's inner planes held. The barriers use this stack's line-up, HSE06 edges for the channel, and dielectric-dependent PBE0 edges for the vibrating glass. The channel is two mirrored halves, whose backs are capped with hydrogen and face each other across a gap.", "check_against_measurements": {"summary": "Barriers for holes were compared with 18 photoemission values from three groups, mostly of simple oxides on GaN. A change of insulator within one group's values was 0.63 eV off, against 1.03 eV for predicting no change, but among the metal oxides alone it was hardly better than predicting no change. Barriers for electrons failed the same check (1.6 eV off, no better than no change), and oxynitrides, the interface's own dipole and the other properties are unchecked.", "properties": {"barrier for holes": {"bar": "missed, with an error in a change of 0.63 eV, where 0.5 was allowed and predicting no change gives 1.03", "least_change_taken_as_resolved": "0.65 eV"}}, "failed": {"barrier for electrons": "an error in a change of 1.63 eV, against a bar of 0.50 and 1.60 for predicting no change"}}, "known_limit": "Against 12 measured cases on GaN and SiC, ten of this method's conduction edges were within about 0.8 eV, as often high as low. MgO's was about 3 eV too low, and that of an oxide of Al and Ti 1.5 eV too high. So a change in the barrier for electrons between insulators was no better than predicting none.", "caveats": ["By our own rule, a cell is partly crystallised if its cations' strongest Bragg peak is over half a perfect crystal's. Glassy ones have 0.15 to 0.4 of it, and some lie between.", "The hybrid's gaps of these glasses can miss those of real films by about 2 eV either way. Silica's is 9.9 eV against a measured 8.9 (Afanas'ev and Stesmans, 2000), and MgO's barriers on GaN are 2.3 eV for holes and 0.1 for electrons, against a measured 1.2 and 2.8 (Supardan and colleagues, 2019)."], "against_photoemission": "This very pair wasn't compared. In the check's Ga₂O₃ on GaN, the insulator's conduction edge over the channel's valence edge is 0.38 eV below one group's measured value, and the barrier for holes is within 0.1 eV of one group's measured value. This design may miss by another amount.", "quench_ps": 13.8, "partly_crystallised": false, "strongest_bragg_peak_of_the_cations": 0.251, "barriers_ev": {"electrons": 1.151, "holes": 1.122}, "r2scan_gap_at_one_k_point_ev": 2.384, "largest_force_left_ev_angstrom": 0.041, "structure_from_learned_potential": {"lattice_angstrom": [[9.567, 5.524, 0.0], [-9.567, 5.524, 0.0], [0.0, 0.0, 46.699]], "sites_fractional": [["Ga", 0.9938, 0.4999, 0.6005], ["Ga", 0.1675, 0.832, 0.6009], ["Ga", 0.0043, 0.0011, 0.5997], ["Ga", 0.1651, 0.33, 0.6009], ["Ga", 0.3308, 0.6614, 0.6012], ["Ga", 0.3344, 0.1652, 0.6001], ["Ga", 0.496, 0.4938, 0.6016], ["Ga", 0.6687, 0.8318, 0.6006], ["Ga", 0.5003, 0.9987, 0.5995], ["Ga", 0.6667, 0.3358, 0.602], ["Ga", 0.833, 0.6658, 0.5997], ["Ga", 0.8352, 0.1671, 0.5998], ["N", 0.1652, 0.6641, 0.587], ["N", 0.3338, 0.9982, 0.5866], ["N", 0.1685, 0.1664, 0.5865], ["N", 0.3313, 0.4962, 0.5869], ["N", 0.5002, 0.8296, 0.5878], ["N", 0.5002, 0.3308, 0.5868], ["N", 0.6633, 0.6635, 0.5877], ["N", 0.8349, 0.9992, 0.5868], ["N", 0.668, 0.1687, 0.5876], ["N", 0.8294, 0.4993, 0.5862], ["N", 0.001, 0.8321, 0.5868], ["N", 0.0, 0.3347, 0.5875], ["Ga", 0.1666, 0.6663, 0.5454], ["Ga", 0.3331, 0.9997, 0.545], ["Ga", 0.1673, 0.167, 0.545], ["Ga", 0.3332, 0.4994, 0.5454], ["Ga", 0.4998, 0.8323, 0.5454], ["Ga", 0.5004, 0.3332, 0.5454], ["Ga", 0.6657, 0.6658, 0.5455], ["Ga", 0.8336, 0.9998, 0.545], ["Ga", 0.6669, 0.1678, 0.5454], ["Ga", 0.8326, 0.4995, 0.5449], ["Ga", 0.0005, 0.8331, 0.5451], ["Ga", 0.0005, 0.334, 0.5454], ["N", 0.0, 0.5, 0.5315], ["N", 0.1667, 0.8333, 0.5315], ["N", 0.0, 0.0, 0.5315], ["N", 0.1667, 0.3333, 0.5315], ["N", 0.3333, 0.6667, 0.5315], ["N", 0.3333, 0.1667, 0.5315], ["N", 0.5, 0.5, 0.5315], ["N", 0.6667, 0.8333, 0.5315], ["N", 0.5, 0.0, 0.5315], ["N", 0.6667, 0.3333, 0.5315], ["N", 0.8333, 0.6667, 0.5315], ["N", 0.8333, 0.1667, 0.5315], ["Ga", 0.0, 0.5, 0.4896], ["Ga", 0.1667, 0.8333, 0.4896], ["Ga", 0.0, 0.0, 0.4896], ["Ga", 0.1667, 0.3333, 0.4896], ["Ga", 0.3333, 0.6667, 0.4896], ["Ga", 0.3333, 0.1667, 0.4896], ["Ga", 0.5, 0.5, 0.4896], ["Ga", 0.6667, 0.8333, 0.4896], ["Ga", 0.5, 0.0, 0.4896], ["Ga", 0.6667, 0.3333, 0.4896], ["Ga", 0.8333, 0.6667, 0.4896], ["Ga", 0.8333, 0.1667, 0.4896], ["N", 0.1667, 0.6667, 0.4759], ["N", 0.3333, 1.0, 0.4759], ["N", 0.1667, 0.1667, 0.4759], ["N", 0.3333, 0.5, 0.4759], ["N", 0.5, 0.8333, 0.4759], ["N", 0.5, 0.3333, 0.4759], ["N", 0.6667, 0.6667, 0.4759], ["N", 0.8333, 1.0, 0.4759], ["N", 0.6667, 0.1667, 0.4759], ["N", 0.8333, 0.5, 0.4759], ["N", 0.0, 0.8333, 0.4759], ["N", 1.0, 0.3333, 0.4759], ["Ga", 0.1667, 0.6667, 0.434], ["Ga", 0.3333, 1.0, 0.434], ["Ga", 0.1667, 0.1667, 0.434], ["Ga", 0.3333, 0.5, 0.434], ["Ga", 0.5, 0.8333, 0.434], ["Ga", 0.5, 0.3333, 0.434], ["Ga", 0.6667, 0.6667, 0.434], ["Ga", 0.8333, 1.0, 0.434], ["Ga", 0.6667, 0.1667, 0.434], ["Ga", 0.8333, 0.5, 0.434], ["Ga", 0.0, 0.8333, 0.434], ["Ga", 1.0, 0.3333, 0.434], ["N", 0.0, 0.5, 0.4203], ["N", 0.1667, 0.8333, 0.4203], ["N", 0.0, 0.0, 0.4203], ["N", 0.1667, 0.3333, 0.4203], ["N", 0.3333, 0.6667, 0.4203], ["N", 0.3333, 0.1667, 0.4203], ["N", 0.5, 0.5, 0.4203], ["N", 0.6667, 0.8333, 0.4203], ["N", 0.5, 0.0, 0.4203], ["N", 0.6667, 0.3333, 0.4203], ["N", 0.8333, 0.6667, 0.4203], ["N", 0.8333, 0.1667, 0.4203], ["Ga", 0.0, 0.5, 0.3784], ["Ga", 0.1667, 0.8333, 0.3784], ["Ga", 0.0, 0.0, 0.3784], ["Ga", 0.1667, 0.3333, 0.3784], ["Ga", 0.3333, 0.6667, 0.3784], ["Ga", 0.3333, 0.1667, 0.3784], ["Ga", 0.5, 0.5, 0.3784], ["Ga", 0.6667, 0.8333, 0.3784], ["Ga", 0.5, 0.0, 0.3784], ["Ga", 0.6667, 0.3333, 0.3784], ["Ga", 0.8333, 0.6667, 0.3784], ["Ga", 0.8333, 0.1667, 0.3784], ["N", 0.1667, 0.6667, 0.3646], ["N", 0.3333, 1.0, 0.3646], ["N", 0.1667, 0.1667, 0.3646], ["N", 0.3333, 0.5, 0.3646], ["N", 0.5, 0.8333, 0.3646], ["N", 0.5, 0.3333, 0.3646], ["N", 0.6667, 0.6667, 0.3646], ["N", 0.8333, 1.0, 0.3646], ["N", 0.6667, 0.1667, 0.3646], ["N", 0.8333, 0.5, 0.3646], ["N", 0.0, 0.8333, 0.3646], ["N", 1.0, 0.3333, 0.3646], ["H", 0.3333, 1.0, 0.3428], ["H", 0.1667, 0.1667, 0.3428], ["H", 0.3333, 0.5, 0.3428], ["H", 0.5, 0.8333, 0.3428], ["H", 0.6667, 0.6667, 0.3428], ["H", 0.6667, 0.1667, 0.3428], ["H", 0.8333, 0.5, 0.3428], ["H", 0.0, 0.8333, 0.3428], ["H", 1.0, 0.3333, 0.3428], ["Ga", 0.0026, 0.4992, 0.9998], ["Ga", 0.1689, 0.8364, 0.0005], ["Ga", 0.9971, 0.0039, 0.0002], ["Ga", 0.1674, 0.3363, 0.0016], ["Ga", 0.3341, 0.671, 0.0002], ["Ga", 0.3343, 0.168, 0.0013], ["Ga", 0.5031, 0.5057, 0.0006], ["Ga", 0.6681, 0.8371, 0.9986], ["Ga", 0.5039, 0.0051, 0.9994], ["Ga", 0.6692, 0.3337, 0.0003], ["Ga", 0.8347, 0.6678, 0.0002], ["Ga", 0.8326, 0.1676, 0.9986], ["N", 0.1664, 0.6675, 0.0135], ["N", 0.3354, 0.0024, 0.0141], ["N", 0.1666, 0.1684, 0.014], ["N", 0.335, 0.5041, 0.0141], ["N", 0.5012, 0.8366, 0.0133], ["N", 0.5025, 0.3376, 0.0134], ["N", 0.6689, 0.6706, 0.0134], ["N", 0.8306, 0.0021, 0.0138], ["N", 0.6694, 0.1684, 0.0143], ["N", 0.8373, 0.5022, 0.0138], ["N", 0.0015, 0.8372, 0.0135], ["N", 0.9993, 0.3326, 0.0135], ["Ga", 0.1666, 0.6666, 0.0555], ["Ga", 0.3341, 0.0001, 0.0557], ["Ga", 0.1664, 0.1664, 0.0557], ["Ga", 0.3338, 0.5009, 0.0558], ["Ga", 0.5006, 0.8342, 0.0551], ["Ga", 0.5009, 0.3341, 0.0555], ["Ga", 0.6673, 0.6677, 0.0553], ["Ga", 0.8325, 0.0003, 0.0553], ["Ga", 0.6673, 0.1666, 0.0555], ["Ga", 0.834, 0.5003, 0.0554], ["Ga", 0.0003, 0.8339, 0.0553], ["Ga", 0.9991, 0.3328, 0.0555], ["N", 0.0, 0.5, 0.0693], ["N", 0.1667, 0.8333, 0.0693], ["N", 0.0, 0.0, 0.0693], ["N", 0.1667, 0.3333, 0.0693], ["N", 0.3333, 0.6667, 0.0693], ["N", 0.3333, 0.1667, 0.0693], ["N", 0.5, 0.5, 0.0693], ["N", 0.6667, 0.8333, 0.0693], ["N", 0.5, 0.0, 0.0693], ["N", 0.6667, 0.3333, 0.0693], ["N", 0.8333, 0.6667, 0.0693], ["N", 0.8333, 0.1667, 0.0693], ["Ga", 0.0, 0.5, 0.1112], ["Ga", 0.1667, 0.8333, 0.1112], ["Ga", 0.0, 0.0, 0.1112], ["Ga", 0.1667, 0.3333, 0.1112], ["Ga", 0.3333, 0.6667, 0.1112], ["Ga", 0.3333, 0.1667, 0.1112], ["Ga", 0.5, 0.5, 0.1112], ["Ga", 0.6667, 0.8333, 0.1112], ["Ga", 0.5, 0.0, 0.1112], ["Ga", 0.6667, 0.3333, 0.1112], ["Ga", 0.8333, 0.6667, 0.1112], ["Ga", 0.8333, 0.1667, 0.1112], ["N", 0.1667, 0.6667, 0.1249], ["N", 0.3333, 1.0, 0.1249], ["N", 0.1667, 0.1667, 0.1249], ["N", 0.3333, 0.5, 0.1249], ["N", 0.5, 0.8333, 0.1249], ["N", 0.5, 0.3333, 0.1249], ["N", 0.6667, 0.6667, 0.1249], ["N", 0.8333, 1.0, 0.1249], ["N", 0.6667, 0.1667, 0.1249], ["N", 0.8333, 0.5, 0.1249], ["N", 0.0, 0.8333, 0.1249], ["N", 1.0, 0.3333, 0.1249], ["Ga", 0.1667, 0.6667, 0.1668], ["Ga", 0.3333, 1.0, 0.1668], ["Ga", 0.1667, 0.1667, 0.1668], ["Ga", 0.3333, 0.5, 0.1668], ["Ga", 0.5, 0.8333, 0.1668], ["Ga", 0.5, 0.3333, 0.1668], ["Ga", 0.6667, 0.6667, 0.1668], ["Ga", 0.8333, 1.0, 0.1668], ["Ga", 0.6667, 0.1667, 0.1668], ["Ga", 0.8333, 0.5, 0.1668], ["Ga", 0.0, 0.8333, 0.1668], ["Ga", 1.0, 0.3333, 0.1668], ["N", 0.0, 0.5, 0.1806], ["N", 0.1667, 0.8333, 0.1806], ["N", 0.0, 0.0, 0.1806], ["N", 0.1667, 0.3333, 0.1806], ["N", 0.3333, 0.6667, 0.1806], ["N", 0.3333, 0.1667, 0.1806], ["N", 0.5, 0.5, 0.1806], ["N", 0.6667, 0.8333, 0.1806], ["N", 0.5, 0.0, 0.1806], ["N", 0.6667, 0.3333, 0.1806], ["N", 0.8333, 0.6667, 0.1806], ["N", 0.8333, 0.1667, 0.1806], ["Ga", 0.0, 0.5, 0.2225], ["Ga", 0.1667, 0.8333, 0.2225], ["Ga", 0.0, 0.0, 0.2225], ["Ga", 0.1667, 0.3333, 0.2225], ["Ga", 0.3333, 0.6667, 0.2225], ["Ga", 0.3333, 0.1667, 0.2225], ["Ga", 0.5, 0.5, 0.2225], ["Ga", 0.6667, 0.8333, 0.2225], ["Ga", 0.5, 0.0, 0.2225], ["Ga", 0.6667, 0.3333, 0.2225], ["Ga", 0.8333, 0.6667, 0.2225], ["Ga", 0.8333, 0.1667, 0.2225], ["N", 0.1667, 0.6667, 0.2362], ["N", 0.3333, 1.0, 0.2362], ["N", 0.1667, 0.1667, 0.2362], ["N", 0.3333, 0.5, 0.2362], ["N", 0.5, 0.8333, 0.2362], ["N", 0.5, 0.3333, 0.2362], ["N", 0.6667, 0.6667, 0.2362], ["N", 0.8333, 1.0, 0.2362], ["N", 0.6667, 0.1667, 0.2362], ["N", 0.8333, 0.5, 0.2362], ["N", 0.0, 0.8333, 0.2362], ["N", 1.0, 0.3333, 0.2362], ["H", 0.3333, 1.0, 0.258], ["H", 0.1667, 0.1667, 0.258], ["H", 0.3333, 0.5, 0.258], ["H", 0.5, 0.8333, 0.258], ["H", 0.6667, 0.6667, 0.258], ["H", 0.6667, 0.1667, 0.258], ["H", 0.8333, 0.5, 0.258], ["H", 0.0, 0.8333, 0.258], ["H", 1.0, 0.3333, 0.258], ["O", 0.5832, 0.2186, 0.8035], ["O", 0.8321, 0.681, 0.6397], ["Sc", 0.7924, 0.7565, 0.8787], ["O", 0.4675, 0.643, 0.9055], ["O", 0.5127, 0.9978, 0.6392], ["Ga", 0.2201, 0.5639, 0.7865], ["Sc", 0.9221, 0.3179, 0.7711], ["O", 0.3328, 0.1534, 0.6399], ["O", 0.7821, 0.3444, 0.9117], ["Ga", 0.4541, 0.7846, 0.7006], ["O", 0.645, 0.4872, 0.6875], ["O", 0.1652, 0.7034, 0.8653], ["O", 0.9421, 0.7692, 0.7463], ["Sc", 0.1518, 0.6471, 0.6602], ["O", 0.7457, 0.1655, 0.7497], ["O", 0.8857, 0.8261, 0.6928], ["Ga", 0.8339, 0.0161, 0.9344], ["O", 0.3246, 0.3172, 0.9093], ["O", 0.6404, 0.6862, 0.7391], ["O", 0.9088, 0.9959, 0.7422], ["O", 0.5992, 0.1498, 0.8562], ["O", 0.8903, 0.4622, 0.7471], ["Sc", 0.8169, 0.9891, 0.8129], ["Ga", 0.0696, 0.3628, 0.9339], ["Sc", 0.3279, 0.8733, 0.7523], ["Ga", 0.462, 0.481, 0.8891], ["O", 0.6989, 0.338, 0.9619], ["Ga", 0.1465, 0.1485, 0.8986], ["O", 0.5117, 0.1429, 0.9101], ["O", 0.4613, 0.4599, 0.6399], ["O", 0.0159, 0.1875, 0.9159], ["O", 0.8462, 0.6617, 0.9609], ["O", 0.0011, 0.0062, 0.8015], ["Sc", 0.5351, 0.9939, 0.8871], ["O", 0.1952, 0.0132, 0.6874], ["O", 0.6487, 0.535, 0.8883], ["O", 0.0228, 0.3211, 0.7336], ["O", 0.1931, 0.8307, 0.6399], ["O", 0.4843, 0.512, 0.96], ["Ga", 0.0287, 0.1674, 0.7242], ["O", 0.4657, 0.8135, 0.7394], ["O", 0.3383, 0.6822, 0.96], ["O", 0.8064, 0.4307, 0.8525], ["O", 0.4429, 0.8265, 0.8595], ["O", 0.169, 0.5276, 0.9124], ["Sc", 0.3046, 0.6314, 0.8771], ["O", 0.326, 0.2999, 0.6842], ["Ga", 0.1366, 0.8131, 0.8915], ["Ga", 0.5408, 0.7409, 0.7648], ["Ga", 0.9783, 0.2768, 0.6657], ["O", 0.1436, 0.1421, 0.8591], ["O", 0.2006, 0.6188, 0.8219], ["Ga", 0.4521, 0.1584, 0.8333], ["O", 0.6127, 0.9642, 0.6918], ["O", 0.8291, 0.2821, 0.6895], ["Sc", 0.9978, 0.5991, 0.8376], ["O", 0.1996, 0.9439, 0.7401], ["Ga", 0.8556, 0.8468, 0.6553], ["O", 0.6561, 0.8311, 0.9589], ["Ga", 0.677, 0.1788, 0.9379], ["Ga", 0.7547, 0.2975, 0.8242], ["Sc", 0.6447, 0.149, 0.713], ["Ga", 0.8155, 0.8151, 0.729], ["Sc", 0.9719, 0.4448, 0.7112], ["O", 0.8022, 0.1695, 0.8073], ["O", 0.6664, 0.3693, 0.6413], ["Ga", 0.2981, 0.3006, 0.8429], ["O", 0.1794, 0.8425, 0.9607], ["Sc", 0.8553, 0.5016, 0.9394], ["O", 0.1259, 0.3726, 0.7842], ["Ga", 0.8146, 0.5275, 0.6615], ["Sc", 0.3481, 0.9922, 0.6635], ["Sc", 0.3124, 0.8276, 0.8295], ["Sc", 0.2993, 0.355, 0.7712], ["Ga", 0.3386, 0.3379, 0.9482], ["O", 0.478, 0.0826, 0.7417], ["O", 0.6912, 0.0332, 0.9134], ["O", 0.2804, 0.9937, 0.8371], ["O", 0.1208, 0.4596, 0.6804], ["Sc", 0.3127, 0.4719, 0.6645], ["O", 0.9672, 0.5114, 0.6392], ["O", 0.6561, 0.8903, 0.7869], ["O", 0.2984, 0.8071, 0.6912], ["O", 0.3925, 0.5774, 0.7772], ["Sc", 0.9729, 0.6277, 0.7725], ["O", 0.1804, 0.1744, 0.7448], ["Ga", 0.4972, 0.6827, 0.9439], ["O", 0.5125, 0.0407, 0.9609], ["O", 0.3389, 0.4713, 0.8601], ["Sc", 0.0642, 0.98, 0.764], ["O", 0.0218, 0.6843, 0.9196], ["O", 0.1833, 0.3456, 0.9617], ["O", 0.4423, 0.3752, 0.738], ["O", 0.032, 0.7567, 0.81], ["O", 0.4898, 0.1754, 0.6882], ["O", 0.1601, 0.9891, 0.911], ["O", 0.015, 0.9952, 0.6395], ["O", 0.7004, 0.8586, 0.6414], ["Sc", 0.9847, 0.842, 0.9405], ["Sc", 0.0677, 0.8238, 0.7061], ["Ga", 0.5412, 0.5257, 0.7142], ["O", 0.3193, 0.2701, 0.8056], ["Sc", 0.0589, 0.9357, 0.836], ["O", 0.8525, 0.8728, 0.913], ["O", 0.1669, 0.6666, 0.7617], ["O", 0.4051, 0.909, 0.7914], ["O", 0.4574, 0.2959, 0.8573], ["O", 0.9797, 0.6225, 0.6888], ["Ga", 0.6708, 0.0046, 0.6545], ["Ga", 0.1883, 0.6815, 0.9379], ["Ga", 0.1681, 0.1436, 0.6629], ["O", 0.8321, 0.158, 0.64], ["O", 0.3336, 0.1795, 0.9615], ["O", 0.981, 0.7817, 0.8672], ["O", 0.4489, 0.6146, 0.6947], ["O", 0.143, 0.2983, 0.6405], ["O", 0.8248, 0.8827, 0.8459], ["O", 0.9134, 0.4603, 0.8021], ["Ga", 0.5007, 0.3329, 0.6634], ["O", 0.9669, 0.9907, 0.9614], ["O", 0.0189, 0.1495, 0.6853], ["Sc", 0.6446, 0.3321, 0.8817], ["O", 0.8333, 0.1672, 0.9584], ["Sc", 0.3499, 0.0246, 0.9371], ["Sc", 0.6032, 0.0703, 0.7798], ["Sc", 0.3507, 0.166, 0.7209], ["O", 0.0231, 0.4944, 0.9589], ["O", 0.3107, 0.8454, 0.9114], ["O", 0.3073, 0.6285, 0.6401]]}, "structure_after_r2scan": {"lattice_angstrom": [[9.567, 5.524, 0.0], [-9.567, 5.524, 0.0], [0.0, 0.0, 46.699]], "sites_fractional": [["Ga", 0.9936, 0.4996, 0.6005], ["Ga", 0.1677, 0.8316, 0.601], ["Ga", 0.0041, 0.0005, 0.5999], ["Ga", 0.1648, 0.3292, 0.601], ["Ga", 0.3304, 0.6605, 0.6012], ["Ga", 0.3343, 0.1647, 0.6003], ["Ga", 0.4957, 0.4933, 0.6017], ["Ga", 0.6687, 0.8316, 0.6007], ["Ga", 0.5001, 0.9985, 0.5997], ["Ga", 0.6664, 0.3355, 0.6021], ["Ga", 0.8327, 0.6651, 0.6], ["Ga", 0.835, 0.1666, 0.6], ["N", 0.1652, 0.6637, 0.587], ["N", 0.3339, 0.9979, 0.5867], ["N", 0.1683, 0.1657, 0.5866], ["N", 0.331, 0.4954, 0.5869], ["N", 0.5002, 0.8293, 0.5879], ["N", 0.4999, 0.3304, 0.5869], ["N", 0.6634, 0.6634, 0.5879], ["N", 0.8349, 0.9991, 0.5869], ["N", 0.668, 0.1684, 0.5877], ["N", 0.829, 0.499, 0.5862], ["N", 0.0009, 0.8316, 0.587], ["N", 0.9998, 0.3342, 0.5876], ["Ga", 0.1666, 0.6664, 0.5455], ["Ga", 0.3331, 0.9998, 0.5451], ["Ga", 0.1673, 0.1669, 0.5451], ["Ga", 0.3331, 0.4993, 0.5455], ["Ga", 0.4998, 0.8323, 0.5455], ["Ga", 0.5003, 0.3331, 0.5455], ["Ga", 0.6657, 0.6658, 0.5456], ["Ga", 0.8336, 0.9999, 0.5451], ["Ga", 0.6669, 0.1678, 0.5455], ["Ga", 0.8324, 0.4996, 0.545], ["Ga", 0.0005, 0.833, 0.5452], ["Ga", 0.0005, 0.3339, 0.5455], ["N", 0.0, 0.5, 0.5315], ["N", 0.1667, 0.8333, 0.5315], ["N", 0.0, 0.0, 0.5315], ["N", 0.1667, 0.3333, 0.5315], ["N", 0.3333, 0.6667, 0.5315], ["N", 0.3333, 0.1667, 0.5315], ["N", 0.5, 0.5, 0.5315], ["N", 0.6667, 0.8333, 0.5315], ["N", 0.5, 0.0, 0.5315], ["N", 0.6667, 0.3333, 0.5315], ["N", 0.8333, 0.6667, 0.5315], ["N", 0.8333, 0.1667, 0.5315], ["Ga", 0.0, 0.5, 0.4896], ["Ga", 0.1667, 0.8333, 0.4896], ["Ga", 0.0, 0.0, 0.4896], ["Ga", 0.1667, 0.3333, 0.4896], ["Ga", 0.3333, 0.6667, 0.4896], ["Ga", 0.3333, 0.1667, 0.4896], ["Ga", 0.5, 0.5, 0.4896], ["Ga", 0.6667, 0.8333, 0.4896], ["Ga", 0.5, 0.0, 0.4896], ["Ga", 0.6667, 0.3333, 0.4896], ["Ga", 0.8333, 0.6667, 0.4896], ["Ga", 0.8333, 0.1667, 0.4896], ["N", 0.1667, 0.6667, 0.4759], ["N", 0.3333, 1.0, 0.4759], ["N", 0.1667, 0.1667, 0.4759], ["N", 0.3333, 0.5, 0.4759], ["N", 0.5, 0.8333, 0.4759], ["N", 0.5, 0.3333, 0.4759], ["N", 0.6667, 0.6667, 0.4759], ["N", 0.8333, 1.0, 0.4759], ["N", 0.6667, 0.1667, 0.4759], ["N", 0.8333, 0.5, 0.4759], ["N", 0.0, 0.8333, 0.4759], ["N", 1.0, 0.3333, 0.4759], ["Ga", 0.1667, 0.6667, 0.434], ["Ga", 0.3333, 1.0, 0.434], ["Ga", 0.1667, 0.1667, 0.434], ["Ga", 0.3333, 0.5, 0.434], ["Ga", 0.5, 0.8333, 0.434], ["Ga", 0.5, 0.3333, 0.434], ["Ga", 0.6667, 0.6667, 0.434], ["Ga", 0.8333, 1.0, 0.434], ["Ga", 0.6667, 0.1667, 0.434], ["Ga", 0.8333, 0.5, 0.434], ["Ga", 0.0, 0.8333, 0.434], ["Ga", 1.0, 0.3333, 0.434], ["N", 0.0, 0.5, 0.4203], ["N", 0.1667, 0.8333, 0.4203], ["N", 0.0, 0.0, 0.4203], ["N", 0.1667, 0.3333, 0.4203], ["N", 0.3333, 0.6667, 0.4203], ["N", 0.3333, 0.1667, 0.4203], ["N", 0.5, 0.5, 0.4203], ["N", 0.6667, 0.8333, 0.4203], ["N", 0.5, 0.0, 0.4203], ["N", 0.6667, 0.3333, 0.4203], ["N", 0.8333, 0.6667, 0.4203], ["N", 0.8333, 0.1667, 0.4203], ["Ga", 0.0, 0.5, 0.3784], ["Ga", 0.1667, 0.8333, 0.3784], ["Ga", 0.0, 0.0, 0.3784], ["Ga", 0.1667, 0.3333, 0.3784], ["Ga", 0.3333, 0.6667, 0.3784], ["Ga", 0.3333, 0.1667, 0.3784], ["Ga", 0.5, 0.5, 0.3784], ["Ga", 0.6667, 0.8333, 0.3784], ["Ga", 0.5, 0.0, 0.3784], ["Ga", 0.6667, 0.3333, 0.3784], ["Ga", 0.8333, 0.6667, 0.3784], ["Ga", 0.8333, 0.1667, 0.3784], ["N", 0.1667, 0.6667, 0.3646], ["N", 0.3333, 1.0, 0.3646], ["N", 0.1667, 0.1667, 0.3646], ["N", 0.3333, 0.5, 0.3646], ["N", 0.5, 0.8333, 0.3646], ["N", 0.5, 0.3333, 0.3646], ["N", 0.6667, 0.6667, 0.3646], ["N", 0.8333, 1.0, 0.3646], ["N", 0.6667, 0.1667, 0.3646], ["N", 0.8333, 0.5, 0.3646], ["N", 0.0, 0.8333, 0.3646], ["N", 1.0, 0.3333, 0.3646], ["H", 0.3333, 1.0, 0.3428], ["H", 0.1667, 0.1667, 0.3428], ["H", 0.3333, 0.5, 0.3428], ["H", 0.5, 0.8333, 0.3428], ["H", 0.6667, 0.6667, 0.3428], ["H", 0.6667, 0.1667, 0.3428], ["H", 0.8333, 0.5, 0.3428], ["H", 0.0, 0.8333, 0.3428], ["H", 1.0, 0.3333, 0.3428], ["Ga", 0.0023, 0.4993, 0.9999], ["Ga", 0.1687, 0.8365, 0.0005], ["Ga", 0.9968, 0.0039, 0.0002], ["Ga", 0.1671, 0.3364, 0.0015], ["Ga", 0.3339, 0.671, 0.0001], ["Ga", 0.334, 0.1681, 0.0014], ["Ga", 0.5025, 0.5053, 0.0006], ["Ga", 0.6674, 0.8365, 0.9985], ["Ga", 0.504, 0.0053, 0.9995], ["Ga", 0.6693, 0.3339, 0.0002], ["Ga", 0.8345, 0.6677, 0.0002], ["Ga", 0.8326, 0.1677, 0.9986], ["N", 0.1664, 0.6677, 0.0135], ["N", 0.3355, 0.0027, 0.014], ["N", 0.1663, 0.1685, 0.014], ["N", 0.3348, 0.5042, 0.0141], ["N", 0.5009, 0.8366, 0.0133], ["N", 0.5025, 0.3376, 0.0133], ["N", 0.6687, 0.6701, 0.0133], ["N", 0.8302, 0.0019, 0.0137], ["N", 0.6697, 0.1687, 0.0142], ["N", 0.8373, 0.5022, 0.0138], ["N", 0.0013, 0.8373, 0.0135], ["N", 0.9993, 0.3329, 0.0136], ["Ga", 0.1666, 0.6666, 0.0555], ["Ga", 0.3341, 0.0002, 0.0556], ["Ga", 0.1662, 0.1664, 0.0557], ["Ga", 0.3337, 0.5009, 0.0557], ["Ga", 0.5006, 0.8343, 0.0551], ["Ga", 0.5009, 0.3342, 0.0554], ["Ga", 0.6672, 0.6677, 0.0553], ["Ga", 0.8323, 0.0003, 0.0552], ["Ga", 0.6673, 0.1666, 0.0554], ["Ga", 0.8341, 0.5003, 0.0554], ["Ga", 0.0002, 0.834, 0.0553], ["Ga", 0.999, 0.3327, 0.0555], ["N", 0.0, 0.5, 0.0693], ["N", 0.1667, 0.8333, 0.0693], ["N", 0.0, 0.0, 0.0693], ["N", 0.1667, 0.3333, 0.0693], ["N", 0.3333, 0.6667, 0.0693], ["N", 0.3333, 0.1667, 0.0693], ["N", 0.5, 0.5, 0.0693], ["N", 0.6667, 0.8333, 0.0693], ["N", 0.5, 0.0, 0.0693], ["N", 0.6667, 0.3333, 0.0693], ["N", 0.8333, 0.6667, 0.0693], ["N", 0.8333, 0.1667, 0.0693], ["Ga", 0.0, 0.5, 0.1112], ["Ga", 0.1667, 0.8333, 0.1112], ["Ga", 0.0, 0.0, 0.1112], ["Ga", 0.1667, 0.3333, 0.1112], ["Ga", 0.3333, 0.6667, 0.1112], ["Ga", 0.3333, 0.1667, 0.1112], ["Ga", 0.5, 0.5, 0.1112], ["Ga", 0.6667, 0.8333, 0.1112], ["Ga", 0.5, 0.0, 0.1112], ["Ga", 0.6667, 0.3333, 0.1112], ["Ga", 0.8333, 0.6667, 0.1112], ["Ga", 0.8333, 0.1667, 0.1112], ["N", 0.1667, 0.6667, 0.1249], ["N", 0.3333, 1.0, 0.1249], ["N", 0.1667, 0.1667, 0.1249], ["N", 0.3333, 0.5, 0.1249], ["N", 0.5, 0.8333, 0.1249], ["N", 0.5, 0.3333, 0.1249], ["N", 0.6667, 0.6667, 0.1249], ["N", 0.8333, 1.0, 0.1249], ["N", 0.6667, 0.1667, 0.1249], ["N", 0.8333, 0.5, 0.1249], ["N", 0.0, 0.8333, 0.1249], ["N", 1.0, 0.3333, 0.1249], ["Ga", 0.1667, 0.6667, 0.1668], ["Ga", 0.3333, 1.0, 0.1668], ["Ga", 0.1667, 0.1667, 0.1668], ["Ga", 0.3333, 0.5, 0.1668], ["Ga", 0.5, 0.8333, 0.1668], ["Ga", 0.5, 0.3333, 0.1668], ["Ga", 0.6667, 0.6667, 0.1668], ["Ga", 0.8333, 1.0, 0.1668], ["Ga", 0.6667, 0.1667, 0.1668], ["Ga", 0.8333, 0.5, 0.1668], ["Ga", 0.0, 0.8333, 0.1668], ["Ga", 1.0, 0.3333, 0.1668], ["N", 0.0, 0.5, 0.1806], ["N", 0.1667, 0.8333, 0.1806], ["N", 0.0, 0.0, 0.1806], ["N", 0.1667, 0.3333, 0.1806], ["N", 0.3333, 0.6667, 0.1806], ["N", 0.3333, 0.1667, 0.1806], ["N", 0.5, 0.5, 0.1806], ["N", 0.6667, 0.8333, 0.1806], ["N", 0.5, 0.0, 0.1806], ["N", 0.6667, 0.3333, 0.1806], ["N", 0.8333, 0.6667, 0.1806], ["N", 0.8333, 0.1667, 0.1806], ["Ga", 0.0, 0.5, 0.2225], ["Ga", 0.1667, 0.8333, 0.2225], ["Ga", 0.0, 0.0, 0.2225], ["Ga", 0.1667, 0.3333, 0.2225], ["Ga", 0.3333, 0.6667, 0.2225], ["Ga", 0.3333, 0.1667, 0.2225], ["Ga", 0.5, 0.5, 0.2225], ["Ga", 0.6667, 0.8333, 0.2225], ["Ga", 0.5, 0.0, 0.2225], ["Ga", 0.6667, 0.3333, 0.2225], ["Ga", 0.8333, 0.6667, 0.2225], ["Ga", 0.8333, 0.1667, 0.2225], ["N", 0.1667, 0.6667, 0.2362], ["N", 0.3333, 1.0, 0.2362], ["N", 0.1667, 0.1667, 0.2362], ["N", 0.3333, 0.5, 0.2362], ["N", 0.5, 0.8333, 0.2362], ["N", 0.5, 0.3333, 0.2362], ["N", 0.6667, 0.6667, 0.2362], ["N", 0.8333, 1.0, 0.2362], ["N", 0.6667, 0.1667, 0.2362], ["N", 0.8333, 0.5, 0.2362], ["N", 0.0, 0.8333, 0.2362], ["N", 1.0, 0.3333, 0.2362], ["H", 0.3333, 1.0, 0.258], ["H", 0.1667, 0.1667, 0.258], ["H", 0.3333, 0.5, 0.258], ["H", 0.5, 0.8333, 0.258], ["H", 0.6667, 0.6667, 0.258], ["H", 0.6667, 0.1667, 0.258], ["H", 0.8333, 0.5, 0.258], ["H", 0.0, 0.8333, 0.258], ["H", 1.0, 0.3333, 0.258], ["O", 0.5835, 0.2165, 0.8041], ["O", 0.8313, 0.6794, 0.64], ["Sc", 0.7918, 0.7541, 0.8787], ["O", 0.4654, 0.6403, 0.9055], ["O", 0.5125, 0.9972, 0.6393], ["Ga", 0.2204, 0.5632, 0.787], ["Sc", 0.9218, 0.3164, 0.7711], ["O", 0.333, 0.1522, 0.64], ["O", 0.7834, 0.3432, 0.9118], ["Ga", 0.4512, 0.7822, 0.701], ["O", 0.6429, 0.4854, 0.6877], ["O", 0.1649, 0.7034, 0.8656], ["O", 0.9415, 0.7674, 0.7465], ["Sc", 0.151, 0.646, 0.6602], ["O", 0.7451, 0.1629, 0.7498], ["O", 0.8867, 0.8254, 0.693], ["Ga", 0.8364, 0.0184, 0.9339], ["O", 0.3231, 0.3152, 0.9094], ["O", 0.6393, 0.6843, 0.7391], ["O", 0.9087, 0.9935, 0.7422], ["O", 0.5972, 0.147, 0.8568], ["O", 0.8919, 0.4611, 0.7472], ["Sc", 0.8172, 0.9871, 0.8132], ["Ga", 0.066, 0.3608, 0.934], ["Sc", 0.3272, 0.8719, 0.7531], ["Ga", 0.4606, 0.4787, 0.8891], ["O", 0.6987, 0.3381, 0.9619], ["Ga", 0.146, 0.1472, 0.8985], ["O", 0.5115, 0.143, 0.9105], ["O", 0.46, 0.458, 0.6399], ["O", 0.0151, 0.1868, 0.9155], ["O", 0.8478, 0.6618, 0.9611], ["O", 0.9997, 0.0021, 0.8018], ["Sc", 0.5323, 0.991, 0.8877], ["O", 0.1946, 0.0117, 0.6877], ["O", 0.6471, 0.5317, 0.8885], ["O", 0.0223, 0.319, 0.7336], ["O", 0.1936, 0.83, 0.6399], ["O", 0.4812, 0.5104, 0.9601], ["Ga", 0.0281, 0.1653, 0.7244], ["O", 0.4647, 0.8122, 0.7397], ["O", 0.3374, 0.6817, 0.96], ["O", 0.8059, 0.4278, 0.8528], ["O", 0.4413, 0.8232, 0.8601], ["O", 0.1672, 0.5259, 0.9126], ["Sc", 0.3016, 0.6275, 0.8771], ["O", 0.3251, 0.2982, 0.6843], ["Ga", 0.1365, 0.8135, 0.8916], ["Ga", 0.5409, 0.7396, 0.7649], ["Ga", 0.9773, 0.2743, 0.6659], ["O", 0.142, 0.1394, 0.8591], ["O", 0.2004, 0.6162, 0.8226], ["Ga", 0.4522, 0.1559, 0.8338], ["O", 0.6093, 0.9616, 0.6919], ["O", 0.8273, 0.2796, 0.6895], ["Sc", 0.9979, 0.5968, 0.8379], ["O", 0.1994, 0.9425, 0.7404], ["Ga", 0.8557, 0.8453, 0.6555], ["O", 0.6542, 0.8287, 0.959], ["Ga", 0.6766, 0.1785, 0.938], ["Ga", 0.7555, 0.2962, 0.8243], ["Sc", 0.6434, 0.1467, 0.7134], ["Ga", 0.8151, 0.8128, 0.7291], ["Sc", 0.9715, 0.4426, 0.7113], ["O", 0.8013, 0.1675, 0.8075], ["O", 0.6655, 0.3681, 0.6414], ["Ga", 0.297, 0.2978, 0.8429], ["O", 0.1792, 0.8424, 0.9609], ["Sc", 0.8556, 0.5017, 0.9393], ["O", 0.1256, 0.3723, 0.7844], ["Ga", 0.8133, 0.5254, 0.6617], ["Sc", 0.3479, 0.9913, 0.6636], ["Sc", 0.312, 0.8251, 0.8301], ["Sc", 0.2982, 0.3544, 0.7713], ["Ga", 0.3356, 0.3365, 0.9482], ["O", 0.4772, 0.0809, 0.7421], ["O", 0.6908, 0.0327, 0.9137], ["O", 0.2802, 0.9916, 0.8376], ["O", 0.1191, 0.4572, 0.6802], ["Sc", 0.3116, 0.4702, 0.6644], ["O", 0.9669, 0.5123, 0.6391], ["O", 0.657, 0.8891, 0.7869], ["O", 0.2956, 0.8046, 0.6914], ["O", 0.3924, 0.5769, 0.7775], ["Sc", 0.9712, 0.6255, 0.7729], ["O", 0.1794, 0.1726, 0.7451], ["Ga", 0.4956, 0.6811, 0.9438], ["O", 0.5124, 0.04, 0.961], ["O", 0.3372, 0.4682, 0.8602], ["Sc", 0.0631, 0.9782, 0.7641], ["O", 0.0221, 0.6844, 0.9196], ["O", 0.1802, 0.3434, 0.9616], ["O", 0.4413, 0.3737, 0.7382], ["O", 0.0306, 0.7535, 0.8106], ["O", 0.4888, 0.1739, 0.6886], ["O", 0.1598, 0.9888, 0.9111], ["O", 0.015, 0.9933, 0.6396], ["O", 0.7006, 0.858, 0.6416], ["Sc", 0.9843, 0.8421, 0.9405], ["Sc", 0.0681, 0.8222, 0.7064], ["Ga", 0.5389, 0.5238, 0.7143], ["O", 0.3168, 0.2677, 0.8056], ["Sc", 0.0592, 0.9338, 0.8363], ["O", 0.8524, 0.8724, 0.9128], ["O", 0.1665, 0.6667, 0.7628], ["O", 0.4066, 0.907, 0.792], ["O", 0.4557, 0.2932, 0.8575], ["O", 0.9786, 0.6203, 0.6889], ["Ga", 0.6697, 0.0032, 0.6547], ["Ga", 0.1876, 0.6809, 0.9379], ["Ga", 0.1678, 0.1423, 0.6632], ["O", 0.8312, 0.1563, 0.6402], ["O", 0.3325, 0.179, 0.9616], ["O", 0.9809, 0.782, 0.8676], ["O", 0.4444, 0.6114, 0.6952], ["O", 0.1423, 0.2961, 0.6405], ["O", 0.8221, 0.8796, 0.8462], ["O", 0.9128, 0.4584, 0.8023], ["Ga", 0.4996, 0.3313, 0.6635], ["O", 0.9671, 0.9909, 0.9614], ["O", 0.0189, 0.1484, 0.6855], ["Sc", 0.6441, 0.3302, 0.882], ["O", 0.8357, 0.1692, 0.9583], ["Sc", 0.3492, 0.0246, 0.9374], ["Sc", 0.6033, 0.0681, 0.7801], ["Sc", 0.3502, 0.1637, 0.7214], ["O", 0.0223, 0.4946, 0.9591], ["O", 0.3103, 0.8461, 0.9117], ["O", 0.305, 0.6257, 0.64]]}, "definitions": "The barrier for holes is the channel's valence edge less the insulator's, and that for electrons is the insulator's conduction edge less the channel's. By our own rule, the glass's valence edge passes over one filled level for every 20 anions, which in oxides usually puts it 0.2 to 0.7 eV under the highest, and with nitrogen can put it further. Its conduction edge passes over up to as many empty levels that are spread over fewer than ten atoms.", "run_times": ["r²SCAN and HSE06 on the channel's crystal (4 atoms): 11 s on 16 vCPUs (Intel Xeon).", "melt, quench and vibrations of the glass with PET-MAD, 6 runs (115 atoms): 1,742 to 2,979 s each on 4 vCPUs (AMD EPYC, Intel Xeon).", "r²SCAN relaxation of the glass in the DFT code, 6 runs (115 atoms): 110 to 466 s each on 16 vCPUs (AMD EPYC, Intel Xeon).", "levels of the glass in the DFT code, once with HSE06 and twice with dielectric-dependent PBE0, 6 runs (115 atoms): 327 to 579 s each on 16 vCPUs (AMD EPYC).", "melt and quench of the insulator on the channel with PET-MAD, 10 runs (297 atoms): 629 to 1,609 s each on 16 vCPUs (AMD EPYC, Intel Xeon).", "r²SCAN relaxation of the stack in the DFT code, 10 runs (387 atoms): 337 to 1,281 s each on 16 vCPUs (Intel Xeon)."]}